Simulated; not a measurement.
{"formula": "K3Ni2Cl7", "space_group": "I4/mmm", "property": "effective masses", "method": {"name": "r²SCAN+U without spin–orbit coupling or phonons, as the bare bands' conductivity masses, averaged over each edge's carriers at 300 K", "program": "The DFT code and BoltzTraP2 26.3.1"}, "notes": ["A carrier's mass is the harmonic mean over directions.", "The distance to the next band is the least at one k-point, among the states within 0.1 eV of the edge.", "The moments are held in their order, which a real crystal may have lost at 300 K. Another order, even of nearly the same energy, can halve or double a heavy mass.", "Values are capped at 50 mₑ. A heavier mass is only rough, and the interpolation's noise can make it far too light.", "These masses can depend strongly on the U, and with the same U two codes differed by a quarter in one of our tests. Real carriers in such a crystal may hop as small polarons, which are left out.", "The remaining notes are on the crystal's structure and ground state.", "In our tests on five chlorides and bromides, the gap in r²SCAN with a U was up to 1.5 eV too narrow.", "r²SCAN+U can choose the wrong magnetic order, or give one to a crystal that really has none."], "caution": "Some of these results are doubtful; see the notes after them.", "structure": {"cell": {"a": 4.831, "c": 24.98}, "sites": [["K", "2a", 0, 0, 0], ["K", "4e", 0, 0, 0.1812], ["Ni", "4e", 0, 0, 0.4017], ["Cl", "2b", 0, 0, 0.5], ["Cl", "4e", 0, 0, 0.3065], ["Cl", "8g", 0, 0.5, 0.0952]], "relaxed_in": "r²SCAN+U (U = 2.4 eV on Ni)", "starting_structure": "a calculated one from the Alexandria database"}, "values": {"electron_mass_mₑ": 2.1, "electron_masses_by_direction_mₑ": {"in the ab plane": 1.4, "along c": "over 50"}, "electron_density_of_states_mass_mₑ": 4.7, "effective_density_of_conduction_states_at_300_K_per_cm3": 2.5e+20, "distance_to_the_next_conduction_band_of_its_spin_eV": 0.0, "hole_mass_mₑ": 5.1, "hole_masses_by_direction_mₑ": {"in the ab plane": 4.2, "along c": 8.8}, "hole_density_of_states_mass_mₑ": 8.3, "effective_density_of_valence_states_at_300_K_per_cm3": 5.9e+20, "distance_to_the_next_valence_band_of_its_spin_eV": 0.0}, "ground_state": {"method": "r²SCAN+U", "program": "dft", "energy_above_hull_meV_per_atom": 21, "magnetic_order": "antiferromagnetic"}, "notes_on_the_results": {"notes": ["Electrons: 1.41 mₑ in the ab plane and 500 along c, with a harmonic mean of 2.11. Their density-of-states mass, with all bands and valleys, is 4.66 mₑ. Two bands of one spin meet at the edge, to within 5 meV.", "The magnetic cell is twice as large as the crystal's primitive cell. That folds the bands, so the next band can be the same one, brought from another wavevector."], "on_the_method": {"known_error": "We have no test on magnets or on bands as narrow as its holes', whose masses depend strongly on the functional and the U, and whose real carriers often hop as small polarons."}}, "run_times": {"this_property": ["r²SCAN+U single point with band energies, 6 runs (24 atoms, 72 k-points, spin-polarised): from 47 s (bands at 1 k-point) to 5.6 min (bands at 259 k-points) on 16 vCPUs, summing to 13 min.", "BoltzTraP2, band interpolation and Boltzmann transport (24 atoms, 28 bands, 411 irreducible k-points): 5 s on 4 vCPUs (AMD EPYC).", "Together these used 3.6 vCPU-hours."]}}